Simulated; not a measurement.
{"formula": "SiC", "space_group": "F-43m", "property": "a dopant's or impurity's charge states, levels and formation energy", "of": {"defect": "Pd on Si's site"}, "series": ["Guests on Si's site in SiC (F-43m)", "Pd on Si's site in different crystals"], "results": {"r²SCAN": {"method": {"name": "r²SCAN supercell at one k-point, searched from several starting structures in PBEsol, corrected for its size, and set against HSE06's band edges, with the energies of the states that are stable or nearly so from a larger supercell of 144 atoms", "program": "VASP 6.6.1 for the supercells and the alignment of the band edges, and our DFT code for the host's permittivities, gap in HSE06 and competing phases, with our own scripts for the search, the relaxations and the size correction", "known_error": "As it's run here, against 33 measured levels of 4d and 5d metals on a site (21 in Si or Ge), this method was 0.18 eV off on average, or 14% of the gap (35% at worst), and mostly too high, where guessing mid-gap is 26% off. Any that it didn't find in the gap (5) count as at its edge. That passed our mark. The tests of the method as it's run here weren't blind: the calculation, and our rules for which values count, were refined after results on those cases had been seen, though nothing was fitted to them. Formation energies were checked only for 8 interstitial 3d metals in Si, and were 0.43 eV (16%) from measured ones on average, and mostly too low.", "formation_energies": "They are VASP's, all shifted by under 0.01 eV, which is our DFT code's difference from it on single points at a charge of +1, each with its own elements. That is because VASP's PAW files here are lighter."}, "values": {"host_band_gap_in_HSE06_eV": 2.23, "stable_charges": [2, 1, 0, -1], "transition_levels": [{"charges": "+2/+1", "above_valence_band_eV": 0.74, "below_conduction_band_eV": 1.49}, {"charges": "+1/0", "above_valence_band_eV": 1.23, "below_conduction_band_eV": 1.0}, {"charges": "0/-1", "above_valence_band_eV": 1.75, "below_conduction_band_eV": 0.47}], "formation_energy_with_fermi_level_at_valence_band_top_eV": {"+2": 3.69, "+1": 4.43, "0": 5.66, "-1": 7.42, "-2": 10.23}, "formation_energy_with_fermi_level_in_mid_gap_eV": 5.54, "growth_for_these_energies": {"favours_the_defect": "most", "chemical_potentials_from_elements_at_0_K_eV": {"Pd": -0.73, "Si": -0.59}, "in_equilibrium_with": ["elemental C", "solid Pd₂Si from the Materials Project"]}, "unpaired_electrons": {"+2": 0, "+1": 1, "0": 2, "-1": 3}, "capture_of_a_carrier": {"charge_before": 0, "captures": "hole", "zero_phonon_line_eV": 1.23, "relaxation_energy_eV": 0.24, "mean_phonon_energy_meV": 78, "huang_rhys_factor": 3.0, "classical_barrier_to_nonradiative_capture_eV": 1.04, "emission_peak_if_radiative_eV": 0.99, "emission_width_at_300_K_eV": 0.34}}, "bader_charges": {"method": "Bader's partition of r²SCAN's density in our DFT code, on VASP's structures and spins, in units of e. They are usually much smaller than formal charges.", "by_the_cell's_charge": {"+2": {"guest": 0.52, "atom_that_it_replaces": 2.89, "nearest_neighbours": [{"element": "C", "count": 4, "mean_charge": -2.08, "in_the_perfect_crystal": -2.89}]}, "+1": {"guest": 0.47, "atom_that_it_replaces": 2.89, "nearest_neighbours": [{"element": "C", "count": 4, "mean_charge": -2.2, "in_the_perfect_crystal": -2.89}]}, "0": {"guest": 0.41, "atom_that_it_replaces": 2.89, "nearest_neighbours": [{"element": "C", "count": 4, "mean_charge": -2.33, "in_the_perfect_crystal": -2.89}]}, "−1": {"guest": 0.34, "atom_that_it_replaces": 2.89, "nearest_neighbours": [{"element": "C", "count": 4, "mean_charge": -2.46, "in_the_perfect_crystal": -2.89}]}}}, "second_code": {"method": "Our DFT code repeated the stable states in r²SCAN as single points on VASP's structures and spins, with its own PAW files and its own energies of the elements. It then searched each for a lower electronic state, with the spin free and the atoms held. The structures, the band edges, any change in a larger supercell and any hydrogen-like estimate are taken from the first calculation, so those aren't checked.", "levels_above_valence_band": {"(+2/+1)": {"VASP_eV": 0.74, "dft_eV": 0.75, "difference_as_percent_of_the_gap": 0.3}, "(+1/0)": {"VASP_eV": 1.23, "dft_eV": 1.23, "difference_as_percent_of_the_gap": 0.0}, "(0/−1)": {"VASP_eV": 1.75, "dft_eV": 1.75, "difference_as_percent_of_the_gap": -0.3}}, "formation_energy_from_the_elements_in_mid_gap": {"VASP_eV": 5.4, "dft_eV": 5.4, "difference_as_percent": 0.0}, "search_by_charge": {"+2": "It found no state more than 0.05 eV lower.", "+1": "It found no state more than 0.05 eV lower.", "0": "It found no state more than 0.05 eV lower.", "−1": "It found no state more than 0.05 eV lower."}}, "g0w0": {"method": "Our DFT code ran G₀W₀ from r²SCAN, without spin–orbit coupling, on the host's own cell, with a k-mesh of 6×6×6, and on the defect's closed shells, with the supercell's 72 sites and one k-point. A closed shell's quasiparticle gives the level with the atoms held, and our own code corrects that for the cell's size, taking its charge as a point. VASP's energy of the relaxation that follows is added where an electron leaves, and subtracted where one arrives. A level that takes several electrons at once is the mean of its steps. These levels weren't converged in the cell's size or checked against measurements, and a d or f level can depend strongly on the functional from which G₀W₀ starts.", "host's_gap_eV": 2.59, "levels": {"(+2/+1)": {"r²SCAN's_level_as_percent_of_HSE06's_gap": 33, "G₀W₀'s_level_above_its_valence_band_eV": 0.65, "as_percent_of_its_gap": 25, "steps": [{"from_charge": 2, "to_charge": 1, "G₀W₀'s_level_with_the_atoms_held_eV": 0.79, "r²SCAN's_relaxation_energy_eV": 0.26, "change_in_a_larger_supercell_eV": 0.12}]}}}}, "HSE06": {"method": {"name": "HSE06 supercell at one k-point, with the atoms relaxed from where r²SCAN left them after a search in PBEsol, and corrected for its size, with r²SCAN's changes of energy in a larger supercell of 144 atoms", "program": "Our DFT code, after the semilocal runs in VASP 6.6.1, with our own scripts for the search, the relaxations and the size correction", "known_error": "As it's run here, against 33 measured levels of 4d and 5d metals on a site (21 in Si or Ge), this method was 0.12 eV off on average, or 10% of the gap (32% at worst), and mostly too high, where guessing mid-gap is 26% off. Any that it didn't find in the gap (6) count as at its edge. That passed our mark. The tests of the method as it's run here weren't blind: the calculation, and our rules for which values count, were refined after results on those cases had been seen, though nothing was fitted to them."}, "values": {"host_band_gap_eV": 2.23, "stable_charges": [2, 1, 0, -1], "transition_levels": [{"charges": "+2/+1", "above_valence_band_eV": 0.5, "below_conduction_band_eV": 1.73}, {"charges": "+1/0", "above_valence_band_eV": 1.02, "below_conduction_band_eV": 1.21}, {"charges": "0/-1", "above_valence_band_eV": 1.55, "below_conduction_band_eV": 0.68}], "capture_of_a_carrier": {"charge_before": 1, "captures": "electron", "zero_phonon_line_eV": 1.21, "relaxation_energy_eV": 0.29, "mean_phonon_energy_meV": 87, "huang_rhys_factor": 3.3, "classical_barrier_to_nonradiative_capture_eV": 0.74, "emission_peak_if_radiative_eV": 0.92, "emission_width_at_300_K_eV": 0.39}}}, "DD-RSH-CAM": {"method": {"name": "DD-RSH-CAM supercell at one k-point, with the atoms relaxed from where r²SCAN left them after a search in PBEsol, and corrected for its size, with r²SCAN's changes of energy in a larger supercell of 144 atoms", "program": "Our DFT code, after the semilocal runs in VASP 6.6.1, with our own scripts for the search, the relaxations and the size correction", "known_error": "As it's run here, against 31 measured levels of 4d and 5d metals on a site (21 in Si or Ge), this method was 0.17 eV off on average, or 13% of the gap (32% at worst), and mostly too high, where guessing mid-gap is 25% off. Any that it didn't find in the gap (6) count as at its edge. That passed our mark. It gave no value for 2 more. The tests of the method as it's run here weren't blind: the calculation, and our rules for which values count, were refined after results on those cases had been seen, though nothing was fitted to them."}, "values": {"host_band_gap_eV": 2.44, "stable_charges": [2, 1, 0, -1], "transition_levels": [{"charges": "+2/+1", "above_valence_band_eV": 0.64, "below_conduction_band_eV": 1.8}, {"charges": "+1/0", "above_valence_band_eV": 1.15, "below_conduction_band_eV": 1.3}, {"charges": "0/-1", "above_valence_band_eV": 1.68, "below_conduction_band_eV": 0.76}], "capture_of_a_carrier": {"charge_before": 1, "captures": "electron", "zero_phonon_line_eV": 1.3, "relaxation_energy_eV": 0.29, "mean_phonon_energy_meV": 85, "huang_rhys_factor": 3.4, "classical_barrier_to_nonradiative_capture_eV": 0.86, "emission_peak_if_radiative_eV": 1.0, "emission_width_at_300_K_eV": 0.39}}}}, "agreement": "The functionals r²SCAN, HSE06 and DD-RSH-CAM agree that this defect can turn positive (a donor level) or negative (an acceptor level), and that it is stable at a charge of +2, +1, 0 and −1. A level counts here however deep it is, and needn't dope the crystal. Of the levels that can be compared, (+2/+1) differs most: r²SCAN, HSE06 and DD-RSH-CAM put it 33%, 22% and 26% of the way up their gaps, and differ by 11% of the gap. These results aren't independent: the hybrids start from r²SCAN's structures and spins, or from each other's, and try no other charge, and r²SCAN takes HSE06's band edges.", "formation_energy_from_the_elements_in_mid_gap": {"about": "The guest comes from its element at 0 K, and any atom that it replaces returns to its own, so no compound limits their chemical potentials. The Fermi level is in the middle of HSE06's gap, and each method has its own lowest charge there. The elements have r²SCAN's structures and magnetic orders in each method, but for weak moments and moves worth under 0.05 eV, and any change that r²SCAN found in a larger supercell is added in each. Unless it's noted otherwise, the r²SCAN and rev-vdW-DF2 values are VASP's, shifted by our DFT code's difference from it on single points in r²SCAN. The HSE06 value comes from the same code and supercells as its levels, with no dispersion forces. The rev-vdW-DF2 value comes from single points in VASP on r²SCAN's structures and spins, at each charge within 0.5 eV of the lowest in r²SCAN. HSE06's and rev-vdW-DF2's formation energies haven't been checked against measurements. The charge in mid-gap is +1 in r²SCAN, 0 in HSE06, +1 in rev-vdW-DF2. HSE06's value rests on elemental Pd, and a hybrid is poorly suited to a metal with partly filled d bands.", "r²SCAN": {"program": "VASP, shifted towards our DFT code", "charge": 1, "energy_eV": 5.4}, "HSE06": {"program": "our DFT code", "charge": 0, "energy_eV": 5.63, "by_charge_with_fermi_level_at_valence_band_top_eV": {"+2": 4.11, "+1": 4.61, "0": 5.63, "−1": 7.17}}, "rev-vdW-DF2": {"program": "VASP, shifted towards our DFT code", "charge": 1, "energy_eV": 5.25}, "agreement": {"on_the_sign": "they agree", "spread_eV": 0.38, "spread_as_percent_of_the_mean_size": 7}}, "explaining_quantities": {"about": "These are for the first supercell, and the charges that came out stable, except those whose energy is only an estimate. Each functional relaxes from the last one's structure, and stops once it's predicted to gain under 8 meV more (16 in r²SCAN, after its first step), so distances may be a few hundredths of an Å off its own minimum, or still the last one's. One k-point can split bonds that should be equal, by as much as 6% for a soft centre in a narrow gap, and so a splitting of that size doesn't show a real distortion. A guest's move off its site may be false too. Orbitals are Kohn–Sham ones at the supercell's one k-point, which misses the band edges, and count from that functional's own valence-band top with no correction for the cell's charge, so they aren't transition levels. The nearest atoms needn't all be bonded.", "host_band_edges_on_r²SCAN's_structure_with_the_mean_potentials_aligned": {"r²SCAN": {"valence_band_top_eV": 0.0, "conduction_band_bottom_eV": 1.72}, "HSE06": {"valence_band_top_eV": -0.49, "conduction_band_bottom_eV": 1.74}}, "host_static_permittivity_in_r²SCAN_principal_values": [9.9, 9.9, 9.9], "r²SCAN": {"moments_and_shares": "within VASP's atomic spheres", "nearest_atoms_of_the_replaced_atom_Å": {"C": [1.89, 1.89, 1.89, 1.89]}, "by_charge": {"+2": {"nearest_atoms_Å": {"C": [2.02, 2.02, 2.02, 2.03]}, "guest_off_its_site_Å": 0.02, "largest_move_of_a_host_atom_Å": 0.15, "the_cell's_moment_μB": 0, "highest_filled_orbital": {"eV": -0.37, "percent_on_the_guest": 4}, "lowest_empty_orbital": {"eV": 0.75, "percent_on_the_guest": 44}}, "+1": {"nearest_atoms_Å": {"C": [2.04, 2.04, 2.04, 2.05]}, "guest_off_its_site_Å": 0.01, "largest_move_of_a_host_atom_Å": 0.17, "the_cell's_moment_μB": 1, "moment_on_the_guest_μB": 0.28, "highest_filled_orbital": {"eV": 0.63, "percent_on_the_guest": 43}, "lowest_empty_orbital": {"eV": 0.95, "percent_on_the_guest": 44}}, "0": {"nearest_atoms_Å": {"C": [2.05, 2.07, 2.07, 2.08]}, "guest_off_its_site_Å": 0.01, "largest_move_of_a_host_atom_Å": 0.19, "the_cell's_moment_μB": 2, "moment_on_the_guest_μB": 0.58, "highest_filled_orbital": {"eV": 0.85, "percent_on_the_guest": 43}, "lowest_empty_orbital": {"eV": 1.14, "percent_on_the_guest": 44}}, "-1": {"nearest_atoms_Å": {"C": [2.09, 2.09, 2.09, 2.1]}, "guest_off_its_site_Å": 0.01, "largest_move_of_a_host_atom_Å": 0.21, "the_cell's_moment_μB": 3, "moment_on_the_guest_μB": 0.92, "highest_filled_orbital": {"eV": 1.07, "percent_on_the_guest": 44}, "lowest_empty_orbital": {"eV": 1.83, "percent_on_the_guest": 47}}}}, "HSE06": {"moments_and_shares": "Hirshfeld's and Voronoi's, in our DFT code", "nearest_atoms_of_the_replaced_atom_Å": {"C": [1.89, 1.89, 1.89, 1.89]}, "by_charge": {"+2": {"nearest_atoms_Å": {"C": [2.0, 2.0, 2.01, 2.01]}, "guest_off_its_site_Å": 0.01, "largest_move_of_a_host_atom_Å": 0.14, "the_cell's_moment_μB": 0, "highest_filled_orbital": {"eV": -0.38, "percent_on_the_guest": 1}, "lowest_empty_orbital": {"eV": 1.33, "percent_on_the_guest": 24}}, "+1": {"nearest_atoms_Å": {"C": [2.01, 2.02, 2.03, 2.03]}, "guest_off_its_site_Å": 0.02, "largest_move_of_a_host_atom_Å": 0.17, "the_cell's_moment_μB": 1, "moment_on_the_guest_μB": 0.28, "highest_filled_orbital": {"eV": 0.55, "percent_on_the_guest": 22}, "lowest_empty_orbital": {"eV": 1.58, "percent_on_the_guest": 26}}, "0": {"nearest_atoms_Å": {"C": [2.03, 2.05, 2.06, 2.07]}, "guest_off_its_site_Å": 0.0, "largest_move_of_a_host_atom_Å": 0.18, "the_cell's_moment_μB": 2, "moment_on_the_guest_μB": 0.59, "highest_filled_orbital": {"eV": 0.79, "percent_on_the_guest": 22}, "lowest_empty_orbital": {"eV": 1.77, "percent_on_the_guest": 26}}, "-1": {"nearest_atoms_Å": {"C": [2.08, 2.08, 2.08, 2.08]}, "guest_off_its_site_Å": 0.01, "largest_move_of_a_host_atom_Å": 0.2, "the_cell's_moment_μB": 3, "moment_on_the_guest_μB": 0.98, "highest_filled_orbital": {"eV": 1.02, "percent_on_the_guest": 23}, "lowest_empty_orbital": {"eV": 2.43, "percent_on_the_guest": 23}}}}, "DD-RSH-CAM": {"moments_and_shares": "Hirshfeld's and Voronoi's, in our DFT code", "nearest_atoms_of_the_replaced_atom_Å": {"C": [1.89, 1.89, 1.89, 1.89]}, "by_charge": {"+2": {"nearest_atoms_Å": {"C": [2.01, 2.01, 2.01, 2.02]}, "guest_off_its_site_Å": 0.01, "largest_move_of_a_host_atom_Å": 0.14, "the_cell's_moment_μB": 0, "highest_filled_orbital": {"eV": -0.39, "percent_on_the_guest": 1}, "lowest_empty_orbital": {"eV": 1.66, "percent_on_the_guest": 23}}, "+1": {"nearest_atoms_Å": {"C": [2.02, 2.02, 2.03, 2.04]}, "guest_off_its_site_Å": 0.03, "largest_move_of_a_host_atom_Å": 0.18, "the_cell's_moment_μB": 1, "moment_on_the_guest_μB": 0.27, "highest_filled_orbital": {"eV": 0.51, "percent_on_the_guest": 20}, "lowest_empty_orbital": {"eV": 1.89, "percent_on_the_guest": 25}}, "0": {"nearest_atoms_Å": {"C": [2.01, 2.06, 2.06, 2.08]}, "guest_off_its_site_Å": 0.0, "largest_move_of_a_host_atom_Å": 0.2, "the_cell's_moment_μB": 2, "moment_on_the_guest_μB": 0.62, "highest_filled_orbital": {"eV": 0.76, "percent_on_the_guest": 21}, "lowest_empty_orbital": {"eV": 2.13, "percent_on_the_guest": 25}}, "-1": {"nearest_atoms_Å": {"C": [2.08, 2.08, 2.08, 2.09]}, "guest_off_its_site_Å": 0.01, "largest_move_of_a_host_atom_Å": 0.2, "the_cell's_moment_μB": 3, "moment_on_the_guest_μB": 1.02, "highest_filled_orbital": {"eV": 0.96, "percent_on_the_guest": 21}, "lowest_empty_orbital": {"eV": 2.76, "percent_on_the_guest": 21}}}}}, "structure": {"host": {"relaxed_in": "r²SCAN", "relaxed_by": "our DFT code", "cell": {"a": 4.357}, "sites": [["Si", "4a", 0, 0, 0], ["C", "4c", 0.25, 0.25, 0.25]], "starting_structure": "a measured one from the Crystallography Open Database"}, "defect_in_r²SCAN": {"supercell_vectors_Å": [[0.0, -4.357, 8.713], [8.713, 0.0, 4.357], [-4.357, 8.713, 0.0]], "the_16_nearest_atoms_from_the_guest_by_charge_Å": {"+2": [["C", -1.16, -1.18, 1.16], ["C", 1.16, -1.18, -1.16], ["C", -1.18, 1.15, -1.17], ["C", 1.18, 1.16, 1.18], ["Si", 2.21, 2.19, -0.03], ["Si", -0.03, 2.19, 2.21], ["Si", 0.03, 2.2, -2.21], ["Si", -2.22, 2.19, 0.03], ["Si", 2.2, 0.01, -2.21], ["Si", -2.21, 0.02, 2.2], ["Si", 2.21, -0.05, 2.21], ["Si", -2.21, -0.05, -2.21], ["Si", 2.2, -2.23, 0.03], ["Si", 0.03, -2.23, 2.21], ["Si", -0.04, -2.23, -2.21], ["Si", -2.21, -2.23, -0.04]], "+1": [["C", 1.19, 1.18, 1.16], ["C", -1.2, 1.17, -1.16], ["C", -1.22, -1.14, 1.18], ["C", 1.21, -1.15, -1.18], ["Si", 0.01, -2.18, 2.2], ["Si", -0.02, -2.19, -2.2], ["Si", -0.02, 2.2, 2.2], ["Si", 0.02, 2.2, -2.2], ["Si", 2.21, -2.2, 0.01], ["Si", -2.22, -2.19, -0.02], ["Si", 2.21, -0.01, 2.2], ["Si", 2.21, 2.2, -0.03], ["Si", -2.22, -0.02, -2.2], ["Si", 2.21, 0.02, -2.21], ["Si", -2.23, 0.03, 2.21], ["Si", -2.22, 2.21, 0.03]], "0": [["C", 1.2, 1.2, 1.15], ["C", 1.21, -1.21, -1.16], ["C", -1.2, 1.21, -1.16], ["C", -1.21, -1.21, 1.18], ["Si", -0.01, 2.19, 2.18], ["Si", 2.2, -0.02, 2.18], ["Si", -2.2, -0.01, -2.18], ["Si", 2.2, -0.01, -2.19], ["Si", -2.2, 0.0, 2.18], ["Si", -0.01, -2.21, -2.18], ["Si", 0.0, 2.2, -2.19], ["Si", 0.0, -2.21, 2.19], ["Si", 2.21, 2.2, -0.02], ["Si", -2.21, 2.21, 0.01], ["Si", -2.21, -2.21, 0.0], ["Si", 2.2, -2.22, 0.01]], "-1": [["C", 1.21, 1.2, 1.21], ["C", 1.2, -1.22, -1.21], ["C", -1.21, -1.21, 1.21], ["C", -1.21, 1.2, -1.21], ["Si", 2.19, 2.18, 0.0], ["Si", 0.01, 2.19, 2.19], ["Si", 2.18, -0.01, -2.19], ["Si", -2.19, -0.01, 2.19], ["Si", 2.19, 0.0, 2.19], ["Si", -0.01, 2.19, -2.2], ["Si", -2.19, 2.19, -0.01], ["Si", 0.0, -2.2, -2.19], ["Si", 2.19, -2.2, -0.01], ["Si", -0.01, -2.19, 2.19], ["Si", -2.2, 0.0, -2.19], ["Si", -2.2, -2.19, 0.01]]}}}, "notes": {"on all the methods": ["Charges from +2 to −4 were calculated, in a supercell of 72 atoms whose images lie 9.7 Å apart. There, at one mean-value k-point, away from Γ, VASP relaxed 41 defect structures with PBEsol, and then, with r²SCAN, the best at each charge that the defect held. A relaxation stops, often at its first step in the second functional, once it is predicted to gain under 4 meV more in the first or 8 meV in the second (16 after its first step), and that gain is counted. One that runs out of steps may have up to 50 meV left. The size correction (after Kumagai and Oba) uses a static permittivity of 9.9. Of the structures in PBEsol, 16 began from random distortions, at charges of +2, +1, 0 and −1. Where PBEsol left other forms near the best there, the lowest few were relaxed in r²SCAN too. That stage found no clearly lower state that is counted.", "Only the nearest neighbours are listed, so longer bonds may be left out.", "Every value leaves out spin–orbit coupling, which in r²SCAN hardly changes the host's gap.", "The host was relaxed with its symmetry kept. On a coarser k-mesh that both codes took, VASP's gap with the supercell's PAW files differs from our DFT code's in HSE06 by +0.004 eV (+0.2%), and in DD-RSH-CAM by +0.025 eV (+1.0%).", "DD-RSH-CAM's share of exact exchange comes from the electronic permittivity in r²SCAN, and wasn't made self-consistent. Fitted to the screening in the random-phase approximation on r²SCAN's bands, its inverse range is 1.45 Å⁻¹.", "The search can still miss a lower structure. In 91 settled defects of a random sample, twelve further random starting structures at each charge that they held lowered the least energy at some Fermi level by over 0.1 eV in 11, in r²SCAN's first supercell. The median of those falls was 0.4 eV (17% of the gap), and the largest 1.9 eV. Counting unstable charges too, 27 of 424 states fell by over 0.1 eV. This record's values include no such further random structures.", "To scale any error here, 0.1 eV is 4.5% of this crystal's gap in HSE06. The tests and other runs of ours that the methods' notes cite mostly used earlier builds of the programs."], "on r²SCAN": ["Aligned by the mean electrostatic potential, HSE06's valence-band top lies 0.49 eV below r²SCAN's, and its conduction-band bottom 0.01 eV above r²SCAN's, whose gap is 1.72 eV with the supercell's settings. Unless it is said below, a deep level stays put while those edges move, so its depth changes by that edge's shift.", "With r²SCAN, VASP also relaxed the states that are stable or nearly so in a larger supercell, of 144 atoms whose images lie 12.7 Å apart, and corrected them likewise. That changed their energies by −0.15 eV at +2, −0.03 eV at +1, +0.01 eV at 0 and 0.00 eV at −1. The results include those changes, while the structures and the relaxation that follows a capture are the first cell's. Any other charge takes the change of the nearest one that was repeated. Counting from the valence-band top, the first cell alone gave (+2/+1) at 0.62 eV; (+1/0) at 1.20 eV; (0/−1) at 1.77 eV. A still larger cell might move (+2/+1) by up to as much again, either way.", "At a charge of −1, with three unpaired electrons and 47% of the atoms' spin on one Pd, it has 4 C at 2.09 Å, where Si had 4 C at 1.89 Å. At a charge of 0, with two unpaired electrons and 44% of the atoms' spin on one Pd, it has 4 C at 2.05 to 2.08 Å, where Si had 4 C at 1.89 Å. At a charge of +1, with one unpaired electron and 75% of the atoms' spin on one Pd and two C, it has 4 C at 2.04 Å, where Si had 4 C at 1.89 Å. At a charge of +2, it has 4 C at 2.02 Å, where Si had 4 C at 1.89 Å.", "At a charge of 0 the defect can capture a hole from the valence-band top, which frees 1.23 eV. The atoms then move, by 0.6 amu^½ Å in mass-weighted distance, and give 0.24 eV to phonons, so the emission peaks at 0.99 eV. Of that relaxation, 0.10 eV is the correction for the cell's size, mostly for the ions' polarisation beyond it. The motion and its forces are only those within the cell. By the forces that set off that motion, the phonons' mean energy is 78 meV, and so the Huang–Rhys factor is 3.0. That makes the band 0.32 eV wide at half its height in the cold, and 0.34 eV at 300 K. The two states' parabolas cross 1.0 eV up, which is the classical barrier to capture without light. Any error in HSE06's gap passes into these energies. Stiff modes rule the phonons' mean energy, so the Huang–Rhys factor is a lower bound. This isn't the light of a transition within Pd's own d or f shells, which wasn't calculated. In our tests of an earlier version of this method in GaN, emission peaks were 0.15 to 0.9 eV too low, or 4 to 26% of its gap.", "Where Pd has a partly filled d or f shell, its levels are less sure, since r²SCAN misplaces such a shell.", "With the Fermi level at the valence-band top, the formation energy is 13.52 eV at a charge of −3 and 17.27 eV at −4. By these runs those charges are never stable, and in a larger cell the defect may not keep them.", "The chemical potentials rest on energies at 0 K in r²SCAN, by our DFT code, of the elements, the host and any competing phases, each relaxed within its symmetry and searched for lower magnetic states in small cells. Those phases were picked from lists of known and predicted crystals by earlier calculations and learned potentials' estimates, so one may have been missed. Unmeasured cells that seem to be only the host with a little of the guest weren't counted."], "on HSE06": ["Our DFT code then relaxed the perfect cell and seven of the defect's structures in HSE06, on the same lattice. The perfect cell's atoms hardly moved. The valence-band top is the perfect cell's highest level, moved by HSE06's step from its k-point to the true top, and the gap of 2.2 eV is HSE06's by our DFT code.", "At each structure's end our DFT code searched for a lower electronic state, with the net spin free. The atoms were held in that search, so it can miss a state that is lower only once they have moved. For the states that count it found none more than 0.03 eV lower.", "With r²SCAN, VASP also relaxed the states that are stable or nearly so in a larger supercell, of 144 atoms whose images lie 12.7 Å apart, and corrected them likewise. That changed their energies by −0.15 eV at +2, −0.03 eV at +1, +0.01 eV at 0 and 0.00 eV at −1. HSE06 wasn't run in that cell, and its energies at those charges are given the same changes. A still larger cell might move a level by up to as much again, either way. Any other charge takes the change of the nearest one that was repeated.", "As the Fermi level rises through the gap, the defect's charge goes from +2 to +1, then 0, then −1. (+2/+1) lies 0.50 eV above the valence-band top and 1.73 eV below the conduction-band bottom. (+1/0) lies 1.02 eV above the valence-band top and 1.21 eV below the conduction-band bottom. (0/−1) lies 1.55 eV above the valence-band top and 0.68 eV below the conduction-band bottom.", "Counting from the valence-band top, the study from r²SCAN's energies, in the same gap, has (+2/+1) at 0.74 eV; (+1/0) at 1.23 eV; (0/−1) at 1.75 eV.", "At a charge of −1, with three unpaired electrons and 33% of the atoms' spin on one Pd, it has 4 C at 2.08 Å, where Si had 4 C at 1.89 Å. At a charge of 0, with two unpaired electrons and 42% of the atoms' spin on one Pd and one C, it has 4 C at 2.03 to 2.07 Å, where Si had 4 C at 1.89 Å. At a charge of +1, with one unpaired electron and 63% of the atoms' spin on one Pd and two C, it has 4 C at 2.02 Å, where Si had 4 C at 1.89 Å. At a charge of +2, it has 4 C at 2.01 Å, where Si had 4 C at 1.89 Å.", "The defect's own relaxation in HSE06 gained 0.01 eV at +2, 0.02 eV at +1, 0.02 eV at 0, 0.01 eV at −1, 0.01 eV at −2, 0.00 eV at −3 and 0.00 eV at −4.", "At a charge of +1 the defect can capture an electron from the conduction-band bottom, which frees 1.21 eV. The atoms then move, by 0.8 amu^½ Å in mass-weighted distance, and give 0.29 eV to phonons, so the emission peaks at 0.92 eV. Of that relaxation, 0.11 eV is the correction for the cell's size, mostly for the ions' polarisation beyond it. The motion and its forces are only those within the cell. By the forces that set off that motion, the phonons' mean energy is 87 meV, and so the Huang–Rhys factor is 3.3. That makes the band 0.37 eV wide at half its height in the cold, and 0.39 eV at 300 K. The two states' parabolas cross 0.74 eV up, which is the classical barrier to capture without light. Any error in HSE06's gap passes into these energies. Stiff modes rule the phonons' mean energy, so the Huang–Rhys factor is a lower bound. This isn't the light of a transition within Pd's own d or f shells, which wasn't calculated. This hybrid's light, as it's calculated here, wasn't checked against measurement.", "Where Pd has a partly filled d or f shell, its levels are less sure, since its starting structures and spins come from semilocal functionals, and a hybrid too can misplace such a shell."], "on DD-RSH-CAM": ["Our DFT code then relaxed the perfect cell and seven of the defect's structures in DD-RSH-CAM, on the same lattice. The perfect cell's atoms hardly moved. The valence-band top is the perfect cell's highest level, moved by DD-RSH-CAM's step from its k-point to the true top, and the gap of 2.4 eV is DD-RSH-CAM's by our DFT code. DD-RSH-CAM's share of exact exchange falls from 100% at short range to 15% at long range, which is the inverse of the crystal's electronic permittivity, and is half way between at 0.3 Å.", "At each structure's end our DFT code searched for a lower electronic state, with the net spin free. The atoms were held in that search, so it can miss a state that is lower only once they have moved. For the states that count it found none more than 0.03 eV lower.", "With r²SCAN, VASP also relaxed the states that are stable or nearly so in a larger supercell, of 144 atoms whose images lie 12.7 Å apart, and corrected them likewise. That changed their energies by −0.15 eV at +2, −0.03 eV at +1, +0.01 eV at 0 and 0.00 eV at −1. DD-RSH-CAM wasn't run in that cell, and its energies at those charges are given the same changes. A still larger cell might move a level by up to as much again, either way. Any other charge takes the change of the nearest one that was repeated.", "As the Fermi level rises through the gap, the defect's charge goes from +2 to +1, then 0, then −1. (+2/+1) lies 0.64 eV above the valence-band top and 1.80 eV below the conduction-band bottom. (+1/0) lies 1.15 eV above the valence-band top and 1.30 eV below the conduction-band bottom. (0/−1) lies 1.68 eV above the valence-band top and 0.76 eV below the conduction-band bottom.", "Counting from the valence-band top, the study from r²SCAN's energies, in HSE06's gap of 2.2 eV, has (+2/+1) at 0.74 eV; (+1/0) at 1.23 eV; (0/−1) at 1.75 eV. That puts (+2/+1) 1.49 eV, (+1/0) 1.00 eV and (0/−1) 0.47 eV below HSE06's conduction-band bottom.", "At a charge of −1, with three unpaired electrons and 34% of the atoms' spin on one Pd, it has 4 C at 2.08 Å, where Si had 4 C at 1.89 Å. At a charge of 0, with two unpaired electrons and 44% of the atoms' spin on one Pd and one C, it has 4 C at 2.01 to 2.08 Å, where Si had 4 C at 1.89 Å. At a charge of +1, with one unpaired electron and 65% of the atoms' spin on one Pd and two C, it has 4 C at 2.03 Å, where Si had 4 C at 1.89 Å. At a charge of +2, it has 4 C at 2.01 Å, where Si had 4 C at 1.89 Å.", "The defect's own relaxation in DD-RSH-CAM gained 0.01 eV at +2, 0.02 eV at +1, 0.03 eV at 0, 0.00 eV at −1, 0.00 eV at −2, 0.00 eV at −3 and 0.00 eV at −4.", "At a charge of +1 the defect can capture an electron from the conduction-band bottom, which frees 1.30 eV. The atoms then move, by 0.7 amu^½ Å in mass-weighted distance, and give 0.29 eV to phonons, so the emission peaks at 1.00 eV. Of that relaxation, 0.11 eV is the correction for the cell's size, mostly for the ions' polarisation beyond it. The motion and its forces are only those within the cell. By the forces that set off that motion, the phonons' mean energy is 85 meV, and so the Huang–Rhys factor is 3.4. That makes the band 0.37 eV wide at half its height in the cold, and 0.39 eV at 300 K. The two states' parabolas cross 0.86 eV up, which is the classical barrier to capture without light. Any error in DD-RSH-CAM's gap passes into these energies. Stiff modes rule the phonons' mean energy, so the Huang–Rhys factor is a lower bound. This isn't the light of a transition within Pd's own d or f shells, which wasn't calculated. This hybrid's light, as it's calculated here, wasn't checked against measurement.", "Where Pd has a partly filled d or f shell, its levels are less sure, since its starting structures and spins come from semilocal functionals, and a hybrid too can misplace such a shell."]}, "run_times": ["HSE06 single point, with a search for lower states, in our DFT code (72 atoms): 85 s on 8 vCPUs (AMD EPYC).", "HSE06 relaxation, with a search for lower states, in our DFT code (72 atoms): 34 s on 8 vCPUs (AMD EPYC).", "HSE06 band edges of the host in our DFT code (2 atoms): 5 s on 16 vCPUs (AMD EPYC).", "HSE06 relaxation, with a search for lower states, in our DFT code, 7 runs (72 atoms): 17 to 38 s each on one H200.", "DD-RSH-CAM single point, with a search for lower states, in our DFT code (72 atoms): 107 s on 8 vCPUs (AMD EPYC).", "DD-RSH-CAM relaxation, with a search for lower states, in our DFT code (72 atoms): 48 s on 8 vCPUs (AMD EPYC).", "DD-RSH-CAM band edges of the host in our DFT code (2 atoms): 7 s on 16 vCPUs (AMD EPYC).", "DD-RSH-CAM relaxation, with a search for lower states, in our DFT code, 7 runs (72 atoms): 29 to 45 s each on one H200.", "HSE06 single point, with a search for lower states, in our DFT code (72 atoms): 22 s on one H200.", "DD-RSH-CAM single point, with a search for lower states, in our DFT code (72 atoms): 50 s on one H200.", "HSE06 single point of a reference in our DFT code, 2 runs (1 to 2 atoms): 7 to 27 s each on 8 vCPUs (AMD EPYC).", "r²SCAN single point, with a search for lower states, in our DFT code, 5 runs (72 atoms): 34 to 84 s each on 8 vCPUs (AMD EPYC, Intel Xeon).", "r²SCAN single point of a reference in our DFT code, 2 runs (1 to 2 atoms): 2 to 3 s each on 8 vCPUs (AMD EPYC).", "G₀W₀ of the host in our DFT code (2 atoms): 5 s on 16 vCPUs (AMD EPYC).", "G₀W₀ of a doped supercell in our DFT code (72 atoms): 35 s on 16 vCPUs (Intel Xeon)."]}